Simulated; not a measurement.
{"formula": "Rb2K2BeAs2", "space_group": "R-3m", "property": "phonon spectrum", "method": {"name": "harmonic phonons by finite displacements in r²SCAN+rVV10", "program": "The DFT code for the forces and phonopy 4.13 for the interpolation, with our own scripts for the force constants and sums", "known_error": "In our tests of r²SCAN on insulators without moments, the highest optical frequency at Γ, without any longitudinal shift, was typically 1.3% from the measured one (91 crystals) and the entropy at 298 K 1.2% (62), with nine in ten within about 6 and 4%, but one soft polar mode was 30% too low."}, "notes": ["The force constants are from frozen waves at 4 distinct wavevectors, on a superlattice that is at least 11 Å across.", "The LO–TO splitting is from Born charges and ε∞ found by perturbation theory with r²SCAN.", "The optical frequencies at Γ are without the shift of the longitudinal modes.", "The sums over the modes are given whether or not the crystal survives to each temperature, and leave out anharmonicity and thermal expansion.", "An instability between the calculated wavevectors could be missed, as could a weak one to a uniform strain.", "The Debye temperature is that of a Debye spectrum with the same mean frequency, and can lie far from the usual one, which rests on the sound waves.", "The dispersion's lines are in the reciprocal axes of the conventional cell, and run from Γ up to the wave that doubles the primitive cell. A point with * is interpolated, which is least sure for the lowest branches, and can make a real mode imaginary. At ζ = 0 the longitudinal modes have their shift for that direction.", "Wavevectors q are in the reciprocal axes of the conventional cell.", "The remaining notes are on the crystal's structure and ground state.", "The gap in r²SCAN+rVV10 is typically 20 to 30% too narrow, by our tests."], "values": {"has_imaginary_modes": false, "highest_frequency_cm-1": 810, "optical_frequencies_at_gamma_cm-1": [33, 33, 74, 74, 80, 81, 81, 88, 88, 95, 115, 115, 130, 130, 226, 312, 312, 797], "highest_longitudinal_frequency_at_gamma_cm-1": 810, "frequencies_at_zone_boundary_cm-1": {"q = (0, 0, 3/2)": [15, 15, 27, 27, 58, 75, 78, 79, 84, 84, 86, 86, 98, 115, 115, 130, 130, 228, 312, 312, 810], "q = (1/2, 0, 1/2)": [34, 45, 49, 50, 54, 64, 76, 76, 77, 80, 92, 98, 105, 112, 117, 125, 133, 223, 312, 315, 784], "q = (0, 1/2, 1)": [37, 47, 49, 56, 60, 68, 70, 70, 81, 84, 86, 94, 106, 114, 116, 126, 131, 223, 313, 313, 786]}, "dispersion_cm-1": {"(ζ, 0, 0)": {"ζ = 0": [0, 0, 0, 33, 33, 73, 74, 80, 81, 83, 88, 88, 95, 115, 130, 130, 142, 226, 311, 316, 797], "ζ = 3/8*": [30, 41, 48, 49, 55, 68, 72, 76, 80, 81, 87, 94, 103, 116, 117, 126, 136, 224, 312, 315, 786], "ζ = 3/4*": [26, 38, 46, 50, 55, 64, 71, 76, 80, 86, 87, 88, 96, 116, 122, 128, 133, 224, 312, 314, 795], "ζ = 9/8*": [20, 24, 33, 40, 49, 68, 71, 82, 84, 85, 86, 88, 95, 115, 125, 129, 129, 226, 312, 313, 804], "ζ = 3/2": [37, 47, 49, 56, 60, 68, 70, 70, 81, 84, 86, 94, 106, 114, 116, 126, 131, 223, 313, 313, 786]}, "(ζ, ζ, 0)": {"ζ = 0": [0, 0, 0, 33, 33, 73, 74, 80, 81, 83, 88, 88, 95, 115, 130, 130, 142, 226, 311, 316, 797], "ζ = 1/6*": [23, 37, 43, 50, 55, 68, 70, 74, 75, 85, 88, 95, 97, 114, 124, 124, 139, 224, 312, 315, 789], "ζ = 1/4*": [33, 45, 46, 58, 60, 64, 68, 79, 79, 89, 89, 96, 99, 108, 122, 122, 135, 223, 312, 314, 784], "ζ = 1/3*": [38, 47, 48, 59, 61, 64, 75, 78, 82, 82, 88, 100, 102, 102, 121, 121, 133, 223, 312, 314, 783], "ζ = 1/2": [37, 47, 49, 56, 60, 68, 70, 70, 81, 84, 86, 94, 106, 114, 116, 126, 131, 223, 313, 313, 786]}, "(0, 0, ζ)": {"ζ = 0": [0, 0, 0, 33, 33, 74, 80, 81, 81, 83, 88, 88, 115, 115, 117, 130, 130, 226, 311, 311, 810], "ζ = 3/8*": [5, 5, 19, 32, 32, 74, 78, 81, 81, 85, 88, 88, 115, 115, 115, 130, 130, 227, 312, 312, 810], "ζ = 3/4*": [9, 9, 30, 30, 36, 74, 76, 82, 82, 86, 87, 87, 109, 115, 115, 130, 130, 227, 312, 312, 810], "ζ = 9/8*": [13, 13, 28, 28, 51, 74, 75, 83, 83, 85, 86, 86, 101, 115, 115, 130, 130, 228, 312, 312, 810], "ζ = 3/2": [15, 15, 27, 27, 58, 75, 78, 79, 84, 84, 86, 86, 98, 115, 115, 130, 130, 228, 312, 312, 810]}}, "density_of_states": {"bin_width_cm-1": 50, "percent_of_modes": [14, 46, 21, 0, 5, 0, 10, 0, 0, 0, 0, 0, 0, 0, 0, 4, 0]}, "mean_frequency_cm-1": 144, "mean_frequency_by_element_cm-1": {"Rb": 69, "K": 96, "Be": 452, "As": 111}, "debye_temperature_of_the_mean_frequency_K": 275, "widest_gap_cm-1": 467, "branch_groups": [{"branches": 17, "range_cm-1": [0, 142], "kinetic_energy_percent": {"Rb": 35, "K": 35, "As": 29}}, {"branches": 1, "range_cm-1": [223, 228], "kinetic_energy_percent": {"As": 99}}, {"branches": 2, "range_cm-1": [311, 316], "kinetic_energy_percent": {"Be": 96}}, {"branches": 1, "range_cm-1": [783, 810], "kinetic_energy_percent": {"Be": 94}}], "zero_point_energy_meV_per_atom": 26.7, "vibrational_free_energy_meV_per_atom": {"50 K": 25, "100 K": 17, "200 K": -12, "298 K": -52, "600 K": -219, "1000 K": -499}, "vibrational_entropy_J_per_K_mol_atoms": {"50 K": 9.1, "100 K": 20.4, "200 K": 34.8, "298 K": 43.9, "600 K": 60.7, "1000 K": 73.3}, "isochoric_heat_capacity_J_per_K_mol_atoms": {"50 K": 13.2, "100 K": 18.9, "200 K": 22.2, "298 K": 23.4, "600 K": 24.4, "1000 K": 24.7}, "isochoric_specific_heat_at_298_K_J_per_g_K": 0.401, "mean_on_site_force_constant_N_per_m": {"Rb": 26, "K": 24, "Be": 137, "As": 92}, "rms_displacement_along_one_axis_at_298_K_Å": {"Rb": 0.177, "K": 0.194, "Be": 0.146, "As": 0.166}, "rms_displacement_along_one_axis_at_0_K_Å": {"Rb": 0.058, "K": 0.073, "Be": 0.077, "As": 0.055}, "rms_displacement_by_axis_at_298_K_Å": {"Rb": {"c": 0.164, "perpendicular to c": 0.182}, "K": {"c": 0.24, "perpendicular to c": 0.166}, "Be": {"c": 0.156, "perpendicular to c": 0.141}, "As": {"c": 0.151, "perpendicular to c": 0.173}}}, "structure": {"cell": {"a": 5.701, "c": 26.713}, "sites": [["Rb", "6c", 0, 0, 0.2079], ["K", "6c", 0, 0, 0.373], ["Be", "3a", 0, 0, 0], ["As", "6c", 0, 0, 0.0774]], "relaxed_in": "r²SCAN+rVV10", "starting_structure": "a calculated one from the Open Quantum Materials Database"}, "ground_state": {"method": "r²SCAN+rVV10", "program": "dft", "energy_above_hull_meV_per_atom": 2, "magnetic_order": "none"}, "notes_on_the_results": {"notes": ["The zone's boundary is listed only where a wave doubles the cell. The softest mode there has 48% of its kinetic energy on Rb and 44% on As, and moves the atoms mostly perpendicular to c."]}, "run_times": {"this_property": ["r²SCAN+rVV10 single point (7 atoms, 128 k-points): 16 s on 4 vCPUs (Intel Xeon).", "r²SCAN+rVV10 single point, 28 runs: from 8 s (7 atoms, 128 k-points) to 32 s (14 atoms, 64 k-points) on 16 vCPUs (Intel Xeon), summing to 10 min.", "r²SCAN DFPT permittivity and Born charges with their ground state (7 atoms, 108 k-points, further k-points of its own for the field's response): 29 s on 16 vCPUs (Intel Xeon).", "phonopy, phonon spectrum and thermal properties from given force constants (7 atoms): 3 s on 4 vCPUs (AMD EPYC).", "phonopy, phonon density of states from given force constants (7 atoms): 2 s on 4 vCPUs (AMD EPYC).", "phonopy, phonon dispersion from given force constants (7 atoms): 2 s on 4 vCPUs (AMD EPYC).", "Together these used 2.9 vCPU-hours."]}}